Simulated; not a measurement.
{"formula": "Na3NdSc2Te6", "space_group": "C2/m", "property": "point defect", "of": {"defect": "Na vacancy", "site": ["Na", "2a", 0, 0, 0]}, "method": {"name": "DD-RSH-CAM supercell at one k-point, with the atoms held where r²SCAN+rVV10 left them after a search in PBEsol, and corrected for its size", "program": "VASP 6.6.1, with our DFT code for the band gap and the permittivities, and pydefect 0.10.1 for the correction"}, "notes": ["Charges from +1 to −1 were calculated, in a supercell of 48 atoms whose images lie 11.7 Å apart. There, at one mean-value k-point, away from Γ, VASP relaxed seven defect structures with PBEsol, and then, with r²SCAN+rVV10, the best at each charge that the defect held. A relaxation stops, often at its first step in the second functional, once it is predicted to gain under 4 meV more in the first or 8 meV in the second, and that gain is counted. One that runs out of steps may have up to 50 meV left. The size correction (after Kumagai and Oba) uses a static permittivity of 10.4 to 19.8 by axis. Of two sites it is on the one that is lowest at a charge of −1, by 0.01 eV in PBEsol. Its other charges were started only there, and on another site its levels may differ.", "A shallow level's depth isn't the hybrid's own, since the model takes its mass and permittivity from the study in r²SCAN.", "The remaining notes are on the crystal's structure and ground state.", "Nd is calculated as trivalent, with its 4f electrons held in the core, so their moment and levels are left out. Its PAW file is pslibrary's, regenerated with an added f projector that was set by agreement with VASP.", "Without spin–orbit coupling, a narrow gap in r²SCAN+rVV10 of a compound of Sb, Te, Hg or Tl can be too wide as well as too narrow.", "With spin–orbit coupling a gap in r²SCAN+rVV10 is usually too narrow, so it needn't be nearer the real one than the gap without.", "The ground state's values with spin–orbit coupling are our DFT code's without it, plus the changes that VASP finds in r²SCAN, since our DFT code can't add it with our PAW files that hold 4f electrons in the core."], "caution": "Some of these results are doubtful; see the notes after them.", "structure": {"cell": {"a": 7.481, "b": 12.965, "c": 7.824, "beta": 108.7}, "sites": [["Na", "2a", 0, 0, 0], ["Na", "4g", 0, 0.3402, 0], ["Nd", "2d", 0, 0.5, 0.5], ["Sc", "4h", 0, 0.1679, 0.5], ["Te", "4i", 0.2237, 0, 0.7283], ["Te", "8j", 0.2468, 0.1761, 0.2702]], "relaxed_in": "r²SCAN+rVV10", "starting_structure": "a calculated one from the Alexandria database"}, "values": {"host_band_gap_eV": 1.82, "stable_charges": [0, -1], "transition_levels": [{"charges": "0/-1", "above_valence_band_eV": 0.02, "below_conduction_band_eV": 1.79, "kind": "shallow acceptor"}]}, "ground_state": {"method": "r²SCAN+rVV10", "program": "our DFT code", "energy_above_hull_meV_per_atom": 12, "magnetic_order_without_4f_moments": "none"}, "notes_on_the_results": {"notes": ["VASP then ran DD-RSH-CAM on two of the defect's structures and on the perfect cell, with the atoms held. Those are the states that were stable in r²SCAN or might become so, and the hybrid hasn't tested any other charge. The valence-band top is the perfect cell's highest level, moved by r²SCAN's step from its k-point to the true top, and the gap of 1.8 eV is DD-RSH-CAM's by our DFT code. These values leave out spin–orbit coupling, which narrows the ground state's gap by 0.28 eV. The 4f electrons of Nd are held in the core, so any band edge, level or trapping that they would bring is left out. DD-RSH-CAM's share of exact exchange falls from 100% at short range to 13% at long range, which is the inverse of the crystal's electronic permittivity, and is half way between at 0.4 Å.", "As the Fermi level rises through the gap, the defect's charge goes from 0 to −1. (0/−1) is shallow: no deeper state of its hole was found, and a hydrogen-like model with a calculated band mass of 0.44 free-electron masses binds it by roughly 0.024 eV. No positive state was found to be stable in the gap.", "Counting from the valence-band top, the study from r²SCAN+rVV10's energies, in HSE06's gap of 1.5 eV, has (0/−1) shallow, about 0.024 eV from the valence-band top by a hydrogen-like model.", "At a charge of −1, its 6 nearest Te (at first 3.10 to 3.25 Å away) move by under 0.05 Å on average.", "In DD-RSH-CAM some of the charge is in a band at a charge of 0, so that state is left out.", "These further numbers aren't settled. A state at a charge of 0 isn't counted, since some of the charge is in a band. If it is counted, then by DD-RSH-CAM's own states, at 0 and −1, (0/−1) lies 0.06 eV above the valence-band top. The energy of so spread a hole depends on the cell. At its one k-point, the perfect crystal's highest filled level lies 0.31 eV below the valence-band top, and the hole gains up to 0.21 eV by exchange with itself.", "The remaining notes are on the crystal's structure and ground state.", "The ground state's band edges weren't searched for again with spin–orbit coupling, so its gap with that may be too wide."], "on_the_method": {"known_error": "This sort of defect wasn't checked systematically, but donors' levels deeper than 0.1 eV were 0.4 eV from measured ones on average, and anion vacancies' 0.2 eV."}}, "run_times": {"this_property": ["Our DFT code, r²SCAN DFPT permittivity and Born charges with their ground state, 2 runs (12 atoms): 5.5 min (45 k-points, 96-point k-mesh for the field's response in a reduced basis) and 23 min (180 k-points, 640-point k-mesh for the field's response in a reduced basis) on 16 vCPUs (Intel Xeon).", "Our DFT code, RPA@r²SCAN dielectric matrix at one q-point with its ground state (12 atoms, 3 k-points, 1,499 empty bands, 150 eV screening cutoff): 42 s on 16 vCPUs (Intel Xeon).", "Our DFT code, DD-RSH-CAM single point (12 atoms, 45 k-points): 4.0 min on 16 vCPUs (Intel Xeon).", "Our DFT code, DD-RSH-CAM's screened stand-in single point with band energies (12 atoms, 45 k-points, bands at 4 k-points): 5.1 min on 16 vCPUs (Intel Xeon).", "Our DFT code, r²SCAN single point, 2 runs (12 atoms): 13 s (3×3×3 k-mesh) and 31 s (108 k-points) on 4 vCPUs (Intel Xeon).", "Our DFT code, r²SCAN single point with band energies (12 atoms, 3×3×3 k-mesh, bands at 69 k-points): 12 s on 16 vCPUs (Intel Xeon).", "Our DFT code, r²SCAN single point with band energies, 3 runs (12 atoms): from 18 s (3×3×3 k-mesh, bands at 15 k-points) to 25 s (3×3×3 k-mesh, bands at 32 k-points) on 4 vCPUs (Intel Xeon), summing to 62 s.", "Our DFT code, HSE06 single point with band energies (12 atoms, 45 k-points, bands at 4 k-points): 3.9 min on 16 vCPUs (Intel Xeon).", "Our DFT code, r²SCAN DFPT Γ-point phonons, permittivity and Born charges with their ground state (12 atoms, 45 k-points, 96-point k-mesh for the field's response in a reduced basis): 13 min on 16 vCPUs (AMD EPYC).", "pydefect, finite-size charge corrections, 7 runs: 2 to 4 s each on 4 vCPUs, summing to 20 s.", "Its runs, timed or not, include those on the perfect crystal, and the semilocal search for the defect's structures."]}}